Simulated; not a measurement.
{"reaction": "MoF5 → MoF4 + F", "what": "Loss of F from molybdenum pentafluoride as a radical, in the gas", "about": "Each species is calculated as one uncharged molecule in vacuum, in its lowest form found, whatever its form in a real solid, liquid or vapour. Molecules are chosen to fill series, and some have never been made.", "series": ["Loss of F from MF5 as a radical, in the gas", "Loss of X from MoF4X as a radical, in the gas", "Loss of X from MoX5 as a radical, in the gas", "Loss of F from MoF4Z as a radical, in the gas", "Loss of F from MoFZ4 as a radical, in the gas", "Loss of F from MoFₙ(OH)₅₋ₙ as a radical, in the gas", "Loss of F from MoFₙCl₅₋ₙ as a radical, in the gas", "Loss of F from MoFₙ as a radical, in the gas"], "method": {"program": "The DFT code, in Gaussian basis sets, with all electrons and scalar relativity (X2C).", "structures": "Shapes, conformers and spins were searched with the learned potential OrbMol-v2. The lowest few of each spin were then relaxed in PBE0-D3(BJ), which also gave the harmonic vibrations. That used x2c-TZVPPall on C and H, and the energies' basis on other atoms.", "energies": "Single points on those structures, each with a search for lower electronic states, in x2c-TZVPPall (quadruple zeta from K on) with added diffuse functions, and with no counterpoise correction. Open shells are unrestricted, and so is a singlet where that lowers it. Each species has the spin that is lowest in ωB97M-V, which is the main method. ωB97M(2) is a double hybrid. Its second-order term can fail badly for a partly filled d shell, above all in the first row.", "CCSD(T)": "On restricted Hartree–Fock orbitals, in x2c-TZVPPall, plus MP2's change on going to x2c-QZVPPall with added diffuse functions. Hf to Hg instead have cc-pwCVTZ-PP and cc-pwCVQZ-PP, with core potentials. The valence is correlated, with any shells just under it, and the rest is frozen. It isn't extrapolated to a complete basis.", "thermal_terms": "An ideal gas at 1 bar, of rigid rotors with PBE0-D3(BJ)'s unscaled harmonic vibrations. The entropy of modes under about 100 cm⁻¹ is damped by Grimme's formula. Only one conformer counts, so entropies and free energies of floppy molecules are rough. All the methods share these terms, and the spin–orbit shift.", "charges_and_bond_orders": "Intrinsic charges and spin populations come from the DFT code's own form of intrinsic atomic orbitals, and bond orders are Wiberg–Mayer indices in similar orbitals.", "spin_orbit_coupling": "Its shift is that of self-consistent two-component PBE0, in a triple-zeta basis with spin–orbit core potentials on heavy atoms. A light degenerate radical has its first-order lowering instead, and a free F, Cl or Br atom has its hydride's shift plus that lowering (an atom's from the DFT code's built-in PBE atom)."}, "check_against_measurements": "On 30 measured transition metals' bond enthalpies (nearly all to F, Cl or methyl, and none of them to Zr or Hf), ωB97M-V is off by a mean of 18 kJ/mol (4.8%), and passes the marks that were set beforehand. Its changes between like molecules are 23% off, and 47 of the 49 clear ones have the right sign. The other methods' mean errors are PBE0-D3(BJ) 3.7%, r²SCAN-D4 6.2%, ωB97M(2) 5.3%, CCSD(T) 3.8% on 25. CCSD(T)'s leaves out 1 case with a free Cu atom or opposed spins, withheld by a rule made after this check showed that such values can be far off.", "check_of_the_search": "Of 139 random reactions that were searched again, with 2.5 times the effort and other random starts, 0 of 263 species and 2 of 32 saddles came out over 4 kJ/mol lower. The largest fall in a barrier was 41 kJ/mol (13%). The reaction enthalpies moved by a mean of 0.1 kJ/mol (0.04%). That leaves out 1 whose repeat hadn't ended.", "products_less_reactants": {"enthalpy_at_298_K_kJ_per_mol": {"ωB97M-V": 386.5, "PBE0-D3(BJ)": 383.2, "r²SCAN-D4": 424.3, "ωB97M(2)": 395.7, "CCSD(T)": 384.4}, "agreement": "The 5 values agree on its sign. They span 41 kJ/mol, or 11% of ωB97M-V's.", "its_parts_kJ_per_mol": {"ωB97M-V electronic energy": 391.7, "spin–orbit shift": -1.0, "PBE0-D3(BJ) zero-point energy": -9.0, "heating to 298 K": 4.8}, "PBE0-D3(BJ)_entropy_at_298_K_J_per_mol_K": 138, "ωB97M-V_Gibbs_energy_at_1_bar_kJ_per_mol": {"298 K": 345, "500 K": 317, "700 K": 290}, "D3(BJ)_dispersion's_part_of_PBE0's_value_kJ_per_mol": 2.4}, "the_broken_bond_in_PBE0-D3(BJ)": {"ligand": "F", "distances_Å": {"Mo–F": 1.863}, "bond_order": 0.75, "relaxed_force_constant_N_per_m": 431, "ligand's_intrinsic_charge_e": -0.48, "ligand's_Bader_charge_e": -0.62, "electronic_energy_to_part_the_unrelaxed_fragments_kJ_per_mol": 439, "their_relaxation_afterwards_kJ_per_mol": {"the rest": -50, "the ligand": 0}}, "ceilings_on_the_rate": {"method": "A rough ceiling, as no path was searched: the equilibrium constant, times the rate at which the two products would rejoin if every collision of hard spheres 5 Å across did so, and at most kT/h. A barrier to rejoining, a change of spin or the need to line up makes the real rate lower, perhaps by powers of ten. It's the forward rate alone, in the high-pressure limit, so a small molecule at a reactor's pressure can be far slower, and a surface far faster. The rates aren't checked against measurements, and an error of 10 kJ/mol changes one 8-fold at 300 °C. The methods share their entropies, whose error can be tenfold too, and isn't in the spread.", "200 °C": {"log10_of_the_rate_per_s": {"ωB97M-V": -25.5, "PBE0-D3(BJ)": -25.1, "r²SCAN-D4": -29.6, "ωB97M(2)": -26.5, "CCSD(T)": -25.3}, "spread_across_methods_in_powers_of_ten": 4.5, "in_ωB97M-V": {"set_by": "the products' parting", "ΔH_kJ_per_mol": 387, "log10_of_the_prefactor_of_exp(−ΔH/RT)_per_s": 17.3}}, "300 °C": {"log10_of_the_rate_per_s": {"ωB97M-V": -18.1, "PBE0-D3(BJ)": -17.8, "r²SCAN-D4": -21.5, "ωB97M(2)": -18.9, "CCSD(T)": -17.9}, "spread_across_methods_in_powers_of_ten": 3.7, "in_ωB97M-V": {"set_by": "the products' parting", "ΔH_kJ_per_mol": 387, "log10_of_the_prefactor_of_exp(−ΔH/RT)_per_s": 17.2}}, "400 °C": {"log10_of_the_rate_per_s": {"ωB97M-V": -12.9, "PBE0-D3(BJ)": -12.6, "r²SCAN-D4": -15.8, "ωB97M(2)": -13.6, "CCSD(T)": -12.7}, "spread_across_methods_in_powers_of_ten": 3.2, "in_ωB97M-V": {"set_by": "the products' parting", "ΔH_kJ_per_mol": 387, "log10_of_the_prefactor_of_exp(−ΔH/RT)_per_s": 17.2}}}, "species": [{"species": "MoF5", "name": "molybdenum pentafluoride", "formula": "F5Mo", "spin": "doublet", "⟨S²⟩_in_ωB97M-V": 0.752, "starts_relaxed": {"by the learned potential": 16, "by DFT, until clearly higher": 6}, "in_PBE0-D3(BJ)": {"bonds_to_the_centre": [{"ligand": "F", "count": 2, "distances_Å": {"Mo–F": 1.809}, "bond_order": 0.88, "relaxed_force_constant_N_per_m": 308, "ligand's_intrinsic_charge_e": -0.41}, {"ligand": "F", "count": 2, "distances_Å": {"Mo–F": 1.863}, "bond_order": 0.75, "relaxed_force_constant_N_per_m": 431, "ligand's_intrinsic_charge_e": -0.48}, {"ligand": "F", "count": 1, "distances_Å": {"Mo–F": 1.789}, "bond_order": 0.9, "relaxed_force_constant_N_per_m": 513, "ligand's_intrinsic_charge_e": -0.38}], "angles_degrees": {"F–Mo–F": [89, 90, 91, 111, 124, 178]}, "centre's_charge_e": {"intrinsic": 2.16, "Bader": 2.9}, "centre's_intrinsic_spin_population": 0.84, "dipole_moment_D": 0.72, "highest_filled_level_eV": -8.03, "orbital_gap_eV": 3.21, "zero_point_energy_kJ_per_mol": 29.0, "entropy_at_298_K_J_per_mol_K": 363, "strongest_harmonic_infrared_bands_[cm⁻¹,km/mol]": [[218, 48], [236, 8], [660, 242], [703, 349], [776, 226]], "atoms_Å": "Mo 0.000 0.000 0.000; F -1.335 -0.711 -0.993; F 1.244 -0.888 -1.066; F 0.786 1.570 -0.342; F -1.269 0.837 1.077; F 0.437 -1.081 1.383"}}, {"species": "MoF4", "name": "molybdenum tetrafluoride", "formula": "F4Mo", "spin": "triplet", "⟨S²⟩_in_ωB97M-V": 2.005, "spins_tried": ["singlet", "triplet"], "electronic_energies_of_other_low_spins_over_this_one_kJ_per_mol": {"broken-symmetry singlet (a mixture of spins, with ⟨S²⟩ = 0.99 in ωB97M-V)": {"ωB97M-V": 34.7, "PBE0-D3(BJ)": 40.0, "r²SCAN-D4": 45.6, "ωB97M(2)": 36.7}}, "starts_relaxed": {"by the learned potential": 34, "by DFT, until clearly higher": 10}, "in_PBE0-D3(BJ)": {"bonds_to_the_centre": [{"ligand": "F", "count": 4, "distances_Å": {"Mo–F": 1.848}, "bond_order": 0.82, "relaxed_force_constant_N_per_m": 440, "ligand's_intrinsic_charge_e": -0.48}], "angles_degrees": {"F–Mo–F": [109, 110]}, "centre's_charge_e": {"intrinsic": 1.93, "Bader": 2.48}, "centre's_intrinsic_spin_population": 1.72, "dipole_moment_D": 0.02, "highest_filled_level_eV": -7.46, "orbital_gap_eV": 4.89, "zero_point_energy_kJ_per_mol": 19.9, "entropy_at_298_K_J_per_mol_K": 343, "strongest_harmonic_infrared_bands_[cm⁻¹,km/mol]": [[101, 99], [685, 581]], "atoms_Å": "Mo 0.000 0.000 0.000; F 0.340 -1.694 -0.655; F -1.807 0.170 0.346; F 0.509 1.256 -1.256; F 0.954 0.265 1.561"}}, {"species": "F", "name": "fluorine atom", "formula": "F", "smiles": "[F]", "spin": "doublet", "⟨S²⟩_in_ωB97M-V": 0.752}], "run_times": ["search over shapes, conformers and spins, with the learned potential OrbMol-v2, 2 runs (5 to 6 atoms): 18 to 19 s each on 4 vCPUs (AMD EPYC, Intel Xeon).", "PBE0-D3(BJ) relaxations and vibrations, in the DFT code, 3 runs (1 to 6 atoms): 4 to 1,062 s each on 4 vCPUs (AMD EPYC).", "single points in four functionals, with PBE0's charges and bond orders, in the DFT code, 4 runs (1 to 6 atoms): 3 to 88 s each on 4 vCPUs (AMD EPYC).", "PBE0 single points without and with spin–orbit coupling, in the DFT code, 3 runs (2 to 6 atoms): 3 to 48 s each on 4 vCPUs (AMD EPYC).", "CCSD(T) in a triple-zeta basis, and MP2 in a quadruple-zeta one, in the DFT code, 2 runs (5 to 6 atoms): 154 to 428 s each on 8 vCPUs (AMD EPYC).", "CCSD(T) in a triple-zeta basis, and MP2 in a quadruple-zeta one, in the DFT code (1 atoms): 4 s on 4 vCPUs (AMD EPYC).", "PBE0-D3(BJ) single points of the two unrelaxed fragments, in the DFT code (5 atoms): 7 s on 4 vCPUs (AMD EPYC)."]}